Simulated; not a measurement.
{"material": "amorphous Ge₄₀Sb₂₀Se₄₀", "family": "selector and phase-change alloys", "design": {"base": "Sb", "second": "Ge", "second_percent": 40, "third": "Se", "third_percent": 40, "fourth": null, "fourth_percent": 0}, "nominal_atomic_percent": {"Ge": 40.0, "Sb": 20.0, "Se": 40.0}, "method": "One cell of this glass, which learned potentials quenched from the melt and DFT then relaxed. One cell's values scatter about the glass's. The melts were cooled under a load, which was chosen to bring six trial glasses near their measured densities. So fast a quench leaves more disorder than a real glass has, and the composition may really crystallise or unmix. The cells were relaxed in r²SCAN+rVV10 at one k-point, without spin, first by VASP and then more tightly by our DFT code, which moved this cell's atoms by up to 0.13 Å. The density, the neighbours, the spectrum and HSE06's levels are our DFT code's, of the cells as it left them. The moduli, the formation energy and any dielectric constant are VASP's, of the cells as VASP had left them. A cell counts as relaxed if no force is over 0.15 eV/Å. A learned potential proposes how the ions follow a strain or a field, and directions in which it slides are pinned. That can leave one cell's modulus a fifth too high. The moduli are Voigt's averages, an upper bound. Neighbours are counted within 0.4 Å of the sum of their covalent radii but not across four-membered rings, and their means are over the atoms. The mean bond length averages each kind of bond's median. The formation energy is from the elements' crystals and molecules, whose runs had their own cutoff and k-meshes, with no correction. The electrons' responses are plain r²SCAN's. The spectrum is our DFT code's, of independent electrons on a 2×2×2 mesh, with the empty bands raised by HSE06's shift. Tauc's line is fitted where α is 100,000 to 400,000 per cm. The index is at 1550 nm, from that spectrum alone. The index leaves out the defects' absorption, below the Tauc gap or under 0.25 eV in r²SCAN. A nearly gapless cell's index can be a fifth from the others'. In plain r²SCAN this cell's gap is 0.74 eV at Γ, but 0.48 eV on the spectrum's mesh, so a gap at Γ overstates its band gap.", "check_against_measurements": {"summary": "Against measurements on chalcogenide films and glasses, this method's mean error, and its root-mean-square error in a change, were: density 3% low and 4% (32 cases, and 1 with no value); Young's modulus 14% low and 20% (32 cases); index 7% high and 11% (18 cases); dielectric constant κ 4% high and 24% (8 cases, and 2 with no value); Tauc gap 22% low and 29% (27 cases). Over amorphous materials of all sorts, they were 1% high and 2% for 50 bond lengths, and 1% high and 13% for 53 coordination numbers. Between like materials the Tauc gap did no better than predicting no change. There were too few cases to judge dielectric constant κ. No formation energy or thermal conductivity was compared. The check didn't have our DFT code's relaxation, spectra and levels, so the errors with those are untested.", "properties": {"density": {"bar": "met", "least_change_taken_as_resolved": "10%"}, "Young's modulus": {"bar": "missed, with an error in a change of 20%, against a bar of 13% and 44% for predicting no change", "least_change_taken_as_resolved": "22%"}, "refractive index": {"bar": "missed, with an error in a change of 11%, against a bar of 3.5% and 22% for predicting no change", "least_change_taken_as_resolved": "13%"}, "mean bond length": {"bar": "missed, with an error in a change of 2.7% among films, against a bar of 2% and 22% for predicting no change", "least_change_taken_as_resolved": "4%"}, "mean coordination number": {"bar": "missed, with an error in a change of 13% (15% among films), against a bar of 10% and 69% for predicting no change", "least_change_taken_as_resolved": "17%"}}, "failed": {"Tauc gap, between like materials": "an error in a change of 29%, against a bar of 9% and 24% for predicting no change"}}, "atoms_in_the_cell": {"Ge": 40, "Sb": 20, "Se": 40}, "density_g_per_cm3": 4.951, "youngs_modulus_gpa": null, "mean_coordination": 3.02, "mean_bond_length_angstrom": 2.54, "formation_energy_ev_per_atom": -0.051, "static_dielectric_constant": null, "refractive_index": 3.932, "tauc_gap_ev": 0.655, "bulk_modulus_gpa": null, "shear_modulus_gpa": null, "electronic_dielectric_constant": null, "hse06_gap_between_levels_at_gamma_ev": 0.983, "failures": [], "structure_from_the_learned_potential": {"cubic_cell_side_angstrom": 14.109, "positions_angstrom": {"Ge": [[5.776, 13.451, 5.238], [3.733, 0.029, 11.95], [13.97, 5.311, 6.693], [8.162, 7.208, 10.805], [8.136, 0.081, 0.502], [4.654, 5.146, 11.92], [4.582, 6.255, 9.757], [11.934, 1.706, 7.421], [5.285, 1.776, 4.611], [2.999, 2.697, 4.531], [3.52, 4.973, 5.265], [1.355, 2.293, 8.416], [8.057, 4.193, 4.932], [8.337, 1.221, 6.51], [2.867, 3.657, 2.189], [2.759, 9.413, 8.88], [4.93, 6.392, 3.831], [0.391, 3.961, 2.177], [7.0, 10.495, 1.212], [3.086, 2.536, 13.975], [3.019, 1.949, 10.345], [1.362, 6.222, 5.0], [11.934, 5.308, 0.013], [12.399, 13.487, 6.607], [6.045, 3.232, 11.376], [8.473, 12.164, 5.906], [11.132, 5.465, 5.639], [12.517, 10.812, 12.141], [3.355, 8.149, 6.86], [8.025, 10.516, 9.124], [3.048, 11.659, 9.802], [3.418, 5.758, 7.624], [1.001, 2.019, 5.882], [12.818, 3.326, 5.766], [6.768, 4.966, 3.032], [0.599, 9.797, 11.721], [7.923, 8.725, 12.942], [5.277, 6.174, 14.106], [11.068, 11.099, 3.963], [12.163, 12.088, 0.184]], "Sb": [[3.234, 6.308, 1.736], [0.416, 13.682, 4.961], [9.448, 4.932, 10.238], [11.503, 6.876, 3.321], [11.746, 11.424, 8.377], [9.702, 8.485, 9.027], [11.223, 0.294, 13.282], [10.6, 4.404, 2.154], [5.508, 12.712, 9.462], [0.167, 9.899, 2.254], [12.427, 7.916, 0.25], [5.619, 8.514, 5.424], [7.672, 5.038, 0.545], [2.335, 12.269, 6.582], [12.574, 2.518, 3.228], [11.053, 8.642, 11.72], [13.129, 6.868, 10.644], [4.853, 10.154, 3.109], [0.794, 7.429, 12.938], [5.618, 13.762, 1.565]], "Se": [[5.392, 11.853, 14.003], [6.184, 10.866, 7.583], [9.453, 9.897, 5.169], [10.108, 1.179, 1.341], [5.129, 2.475, 9.326], [0.028, 6.349, 2.938], [9.105, 13.014, 12.744], [11.621, 4.705, 11.745], [5.529, 8.471, 13.612], [9.398, 2.3, 4.541], [9.779, 2.067, 8.31], [13.943, 3.994, 13.986], [5.317, 1.712, 13.147], [2.45, 11.294, 12.071], [8.965, 7.235, 0.54], [2.78, 9.588, 1.713], [12.292, 12.638, 10.622], [3.761, 8.27, 10.674], [8.369, 2.986, 11.619], [13.174, 10.34, 4.679], [8.872, 5.955, 6.274], [0.352, 9.262, 9.335], [12.272, 6.818, 7.303], [1.316, 4.922, 8.588], [4.13, 14.093, 7.015], [10.617, 10.868, 1.614], [6.749, 6.461, 8.909], [10.725, 13.364, 4.82], [13.285, 2.061, 9.385], [9.321, 12.47, 8.381], [3.934, 12.497, 3.733], [6.854, 11.066, 11.1], [7.736, 12.611, 2.611], [1.328, 13.013, 8.866], [1.555, 8.544, 5.388], [0.15, 12.28, 1.297], [2.554, 3.933, 11.92], [5.93, 2.788, 2.488], [6.414, 3.118, 6.366], [2.003, 0.48, 13.64]]}}, "structure_relaxed_by_dft": {"cubic_cell_side_angstrom": 14.179, "positions_angstrom": {"Ge": [[5.732, 13.481, 5.322], [3.964, 0.014, 11.923], [14.013, 5.358, 6.874], [8.369, 7.595, 10.996], [8.061, 14.128, 0.541], [4.665, 5.006, 11.937], [4.704, 6.353, 9.89], [11.977, 1.666, 7.409], [5.279, 1.755, 4.653], [3.038, 2.808, 4.656], [3.569, 5.057, 5.409], [1.35, 2.298, 8.523], [8.086, 4.248, 4.934], [8.424, 1.266, 6.544], [2.736, 3.501, 2.265], [2.782, 9.43, 9.003], [4.936, 6.388, 3.854], [0.342, 3.99, 2.305], [7.054, 10.582, 1.389], [3.9, 2.695, 0.086], [3.048, 1.946, 10.436], [1.346, 6.27, 5.207], [11.968, 5.285, 0.046], [12.437, 13.466, 6.701], [6.114, 3.195, 11.216], [8.661, 12.253, 5.689], [11.145, 5.362, 5.874], [12.571, 10.784, 12.231], [3.372, 8.194, 6.988], [7.874, 10.581, 8.909], [2.944, 11.726, 9.81], [3.508, 5.828, 7.774], [1.07, 2.102, 6.003], [12.991, 3.314, 5.864], [6.763, 4.929, 3.015], [0.609, 9.804, 11.798], [7.863, 8.886, 13.332], [5.271, 6.058, 14.12], [11.238, 11.213, 3.8], [12.195, 12.276, 0.053]], "Sb": [[3.294, 6.115, 1.769], [0.368, 13.922, 5.046], [9.542, 5.304, 10.223], [11.602, 6.805, 3.598], [11.625, 11.106, 8.418], [9.654, 8.683, 8.862], [11.005, 0.248, 13.095], [10.68, 4.439, 2.265], [5.369, 12.81, 9.448], [0.137, 10.296, 1.879], [12.519, 7.876, 0.295], [5.581, 8.545, 5.48], [7.699, 5.047, 0.522], [2.206, 12.351, 6.549], [12.596, 2.546, 3.304], [11.184, 8.537, 11.983], [13.254, 6.78, 10.825], [4.757, 10.197, 3.182], [0.856, 7.44, 13.059], [5.469, 13.819, 1.464]], "Se": [[5.422, 11.791, 14.128], [6.03, 11.027, 7.424], [9.68, 9.963, 5.027], [10.016, 1.226, 1.113], [4.967, 2.691, 9.179], [0.042, 6.385, 3.118], [8.954, 12.885, 12.847], [11.66, 4.683, 11.835], [5.479, 8.391, 13.771], [9.491, 2.387, 4.57], [9.867, 2.201, 8.343], [14.046, 4.096, 14.159], [6.039, 1.223, 12.489], [2.419, 11.368, 12.093], [8.941, 7.279, 0.695], [2.613, 9.547, 1.833], [12.073, 12.451, 10.598], [3.843, 8.356, 10.816], [8.436, 3.361, 11.529], [13.435, 10.477, 4.34], [8.839, 6.096, 6.174], [0.366, 9.19, 9.421], [12.288, 6.886, 7.433], [1.382, 4.98, 8.737], [3.998, 14.164, 7.073], [10.701, 10.985, 1.488], [6.893, 6.647, 9.073], [10.859, 13.442, 4.722], [13.326, 2.059, 9.407], [9.366, 12.473, 8.217], [3.883, 12.577, 3.752], [6.752, 11.029, 10.918], [7.68, 12.683, 2.694], [1.15, 12.982, 8.852], [1.486, 8.602, 5.631], [0.032, 12.788, 1.209], [2.58, 3.812, 12.071], [6.011, 2.691, 2.516], [6.484, 3.092, 6.379], [2.837, 0.507, 14.1]]}}, "structure_as_vasp_had_left_it": {"cubic_cell_side_angstrom": 14.188, "positions_angstrom": {"Ge": [[5.742, 13.486, 5.301], [3.967, 14.18, 11.923], [14.023, 5.358, 6.869], [8.328, 7.582, 10.99], [8.061, 14.127, 0.529], [4.676, 5.001, 11.935], [4.703, 6.348, 9.886], [11.987, 1.693, 7.419], [5.289, 1.758, 4.651], [3.04, 2.801, 4.647], [3.572, 5.055, 5.4], [1.356, 2.293, 8.525], [8.085, 4.271, 4.933], [8.427, 1.277, 6.542], [2.733, 3.488, 2.252], [2.771, 9.419, 9.017], [4.933, 6.401, 3.844], [0.337, 3.989, 2.293], [7.051, 10.571, 1.391], [3.906, 2.679, 0.069], [3.052, 1.931, 10.438], [1.347, 6.272, 5.199], [11.966, 5.309, 0.045], [12.441, 13.51, 6.703], [6.124, 3.183, 11.219], [8.623, 12.268, 5.739], [11.146, 5.351, 5.883], [12.57, 10.816, 12.238], [3.373, 8.192, 6.995], [7.932, 10.582, 8.95], [2.961, 11.72, 9.807], [3.507, 5.819, 7.771], [1.079, 2.079, 6.003], [13.023, 3.305, 5.85], [6.761, 4.936, 3.005], [0.601, 9.825, 11.816], [7.866, 8.89, 13.332], [5.274, 6.055, 14.122], [11.222, 11.224, 3.833], [12.203, 12.288, 0.073]], "Sb": [[3.284, 6.11, 1.756], [0.372, 13.9, 5.043], [9.546, 5.305, 10.227], [11.608, 6.815, 3.605], [11.688, 11.234, 8.416], [9.731, 8.693, 8.936], [11.032, 0.268, 13.127], [10.675, 4.447, 2.265], [5.395, 12.807, 9.443], [0.109, 10.266, 1.91], [12.502, 7.905, 0.299], [5.593, 8.555, 5.496], [7.71, 5.042, 0.511], [2.235, 12.333, 6.536], [12.595, 2.537, 3.29], [11.162, 8.58, 11.956], [13.261, 6.804, 10.84], [4.75, 10.188, 3.181], [0.85, 7.464, 13.093], [5.466, 13.817, 1.467]], "Se": [[5.414, 11.784, 14.138], [6.113, 11.022, 7.413], [9.652, 9.979, 5.055], [10.005, 1.225, 1.134], [4.978, 2.669, 9.18], [0.04, 6.391, 3.112], [8.986, 12.902, 12.839], [11.657, 4.7, 11.837], [5.476, 8.392, 13.782], [9.498, 2.408, 4.575], [9.873, 2.212, 8.349], [14.047, 4.114, 14.153], [6.033, 1.219, 12.511], [2.424, 11.386, 12.093], [8.944, 7.283, 0.695], [2.591, 9.536, 1.843], [12.15, 12.536, 10.622], [3.821, 8.338, 10.833], [8.45, 3.333, 11.516], [13.418, 10.48, 4.38], [8.845, 6.125, 6.167], [0.352, 9.207, 9.432], [12.294, 6.873, 7.451], [1.378, 4.975, 8.738], [4.015, 14.159, 7.069], [10.701, 10.998, 1.511], [6.882, 6.674, 9.051], [10.857, 13.462, 4.746], [13.339, 2.059, 9.417], [9.374, 12.516, 8.265], [3.877, 12.584, 3.734], [6.753, 11.022, 10.934], [7.676, 12.682, 2.698], [1.167, 12.976, 8.836], [1.484, 8.605, 5.637], [0.052, 12.758, 1.217], [2.586, 3.804, 12.069], [6.021, 2.687, 2.51], [6.484, 3.108, 6.38], [2.829, 0.492, 14.098]]}}, "notes_on_the_results": {"why_null": "Values of youngs_modulus_gpa, bulk_modulus_gpa, shear_modulus_gpa, electronic_dielectric_constant and static_dielectric_constant that aren't known to be sound are left out."}, "run_times": ["melt and quench on a learned NEP in LAMMPS, and an anneal on PET-MAD-S 1.6, 6 runs (100 atoms): 1,346 to 2,042 s each on 4 vCPUs (AMD EPYC).", "r²SCAN+rVV10 relaxation in our DFT code, 6 runs (100 atoms): 60 to 134 s each on 8 vCPUs (AMD EPYC).", "r²SCAN optical spectrum and HSE06 levels in our DFT code, 6 runs (100 atoms): 108 to 199 s each on 16 vCPUs (AMD EPYC)."]}